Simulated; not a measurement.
{"formula": "C17H15BrN2O3", "space_group": "P-1", "property": "refractive index and optical absorption", "method": {"name": "r²SCAN+rVV10 by independent particles, moved to HSE06's gap, without excitons, local fields, phonons or spin–orbit coupling", "program": "dft", "known_error": "In our tests on three crystals of molecules or rare-gas atoms the refractive index was 6 to 9% too high, partly because their relaxed cells are denser than the measured ones."}, "notes": ["Local fields, which are strong in a molecule or a molecular ion, would lower the index most along its bonds, and can halve the birefringence, though they hardly changed a carbonate's.", "The onsets rest on HSE06's gap, which is too narrow in such crystals, and leave out excitons, which lower a real edge and so take back much of that error, or reverse it. In our two tests, that gap lay 0.3 and 0.4 eV above the measured edge of absorption.", "The remaining notes are on the crystal's structure and ground state.", "In a crystal of molecules, the gap in r²SCAN+rVV10 was typically 35 to 45% narrower than by G₀W₀ in our tests."], "values": {"refractive_index_at_long_wavelengths": 1.75, "electronic_permittivity": 3.07, "refractive_index_at_589_nm": 1.8, "refractive_index_at_589_nm_by_polarisation": {"at 12° from a": 1.65, "at 23° from c": 1.83, "nearly perpendicular to the ac plane": 1.9}, "birefringence_at_long_wavelengths": 0.228, "birefringence_at_589_nm": 0.256, "abbe_number": 24, "onset_of_direct_absorption_at_1_per_μm_eV": 4.63, "onset_above_band_gap_eV": 0.07, "onset_of_direct_absorption_at_10_per_μm_eV": 4.72, "direct_absorption_at_589_nm_per_μm": 0, "efficiency_of_an_ideal_solar_cell_0.5_μm_thick_by_direct_absorption_percent": 0.0}, "structure": {"cell": {"a": 7.713, "b": 9.487, "c": 11.29, "alpha": 87.8, "beta": 79.83, "gamma": 71.97}, "sites": [["C", "2i", 0.0096, 0.2255, 0.3989], ["C", "2i", 0.0291, 0.6209, 0.597], ["C", "2i", 0.0464, 0.9164, 0.264], ["C", "2i", 0.0573, 0.4528, 0.3143], ["C", "2i", 0.1375, 0.146, 0.3048], ["C", "2i", 0.1703, 0.7701, 0.8694], ["C", "2i", 0.1871, 0.3712, 0.2203], ["C", "2i", 0.1992, 0.087, 0.8439], ["C", "2i", 0.2041, 0.9824, 0.2741], ["C", "2i", 0.2271, 0.2188, 0.2159], ["C", "2i", 0.3268, 0.9799, 0.1492], ["C", "2i", 0.3233, 0.8857, 0.3597], ["C", "2i", 0.3266, 0.9374, 0.4727], ["C", "2i", 0.4251, 0.7392, 0.3254], ["C", "2i", 0.4298, 0.8437, 0.5505], ["C", "2i", 0.4677, 0.3008, 0.4843], ["C", "2i", 0.4703, 0.3527, 0.5976], ["H", "2i", 0.0257, 0.5723, 0.3179], ["H", "2i", 0.0605, 0.8282, 0.531], ["H", "2i", 0.128, 0.5578, 0.5229], ["H", "2i", 0.1139, 0.6931, 0.9254], ["H", "2i", 0.1222, 0.1932, 0.8896], ["H", "2i", 0.2004, 0.7352, 0.775], ["H", "2i", 0.2902, 0.1069, 0.7639], ["H", "2i", 0.2493, 0.0502, 0.5016], ["H", "2i", 0.2948, 0.7756, 0.9], ["H", "2i", 0.2797, 0.0136, 0.9043], ["H", "2i", 0.3863, 0.3725, 0.4237], ["H", "2i", 0.3911, 0.4655, 0.6259], ["H", "2i", 0.4226, 0.1406, 0.0517], ["H", "2i", 0.4219, 0.6975, 0.2381], ["H", "2i", 0.4313, 0.8856, 0.6382], ["O", "2i", 0.0274, 0.9104, 0.8879], ["O", "2i", 0.0273, 0.8078, 0.3201], ["O", "2i", 0.4002, 0.8722, 0.0813], ["N", "2i", 0.0739, 0.015, 0.8094], ["N", "2i", 0.3436, 0.1176, 0.1287], ["Br", "2i", 0.3063, 0.4676, 0.0962]], "relaxed_in": "r²SCAN+rVV10", "starting_structure": "a measured one from the Crystallography Open Database"}, "ground_state": {"method": "r²SCAN+rVV10", "program": "dft", "energy_above_hull_meV_per_atom": 284, "magnetic_order": "none"}, "notes_on_the_results": {"notes": ["Every transition is moved up by 0.81 eV, which makes the least direct gap 4.60 eV, as in HSE06. The band gap in HSE06 is 4.57 eV, and without phonons nothing is absorbed between the two.", "The transition across r²SCAN+rVV10's least direct gap, at Γ, is forbidden or nearly so: its Kane energy 2|p|²/m is under 0.01 eV. The first transition at that point whose mean Kane energy is 1 eV or more lies 0.60 eV higher.", "Some polarisation reaches 1 per μm at 4.61 eV, and at 4.98 eV all of them do, a spread of 0.37 eV. The first polarisation lies at 51° from c and the last at 9° from a, 54° apart.", "Up to 12 eV, the mean ε₂, smoothed by 0.1 eV, has peaks of 3.7 at 5.4 eV, 3.9 at 6.2 eV and 1.3 at 7.3 eV.", "The remaining notes are on the crystal's structure and ground state.", "Its volume ends 5% smaller than in the measured structure from which it began. The calculation leaves out thermal and zero-point expansion."]}, "run_times": {"this_property": ["HSE06 single point with band energies (76 atoms, 12 k-points, bands at 8 k-points): 71 s on 32 vCPUs (Intel Xeon).", "r²SCAN+rVV10 single point with independent-particle optics (76 atoms, 24 k-points, 12-point k-mesh for the optics, 303 bands, k·p interpolation between the k-points): 80 s on 16 vCPUs (Intel Xeon).", "r²SCAN+rVV10 single point with independent-particle optics (76 atoms, 24 k-points, 1 k-point for the optics, 115 empty bands): 31 s on 16 vCPUs (AMD EPYC).", "Together these used 67 vCPU-minutes."]}}